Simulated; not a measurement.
{"formula": "Ag5Au6Sn", "space_group": "Immm", "property": "plasma frequency and Fermi velocity", "method": {"name": "r²SCAN", "program": "The DFT code and BoltzTraP2 26.3.1", "known_error": "In our tests on 28 metals, its plasma frequencies missed the measured ones by 13% in the median and were mostly too high, most of all in the magnets Fe and FeSn, at 1.7 and 2.6 times the measured."}, "notes": ["BoltzTraP2 interpolated the bands from 8685 irreducible k-points. The sums over the Fermi surface are at 300 K, without spin–orbit coupling. The plasma frequency is Drude's, unscreened. All electrons are taken to have one mean free path λ, which isn't calculated. Correlations that make electrons heavier are left out."], "structure": {"cell": {"a": 4.186, "b": 8.151, "c": 12.56}, "sites": [["Ag", "2a", 0, 0, 0], ["Ag", "4i", 0, 0, 0.3265], ["Ag", "4j", 0.5, 0, 0.1634], ["Au", "4h", 0, 0.2502, 0.5], ["Au", "8l", 0, 0.2505, 0.1679], ["Sn", "2d", 0.5, 0, 0.5]], "relaxed_in": "r²SCAN", "starting_structure": "a calculated one from the Alexandria database"}, "values": {"plasma_frequency_eV": 6.84, "rms_fermi_velocity_1e5_m_per_s": 10.8, "resistivity_times_mean_free_path_1e-16_ohm_m2": 11.7, "lowest_plasma_frequency_eV": 6.72, "highest_plasma_frequency_eV": 6.95, "resistivity_times_mean_free_path_along_best_axis_1e-16_ohm_m2": 11.0, "resistivity_times_mean_free_path_along_worst_axis_1e-16_ohm_m2": 12.4}, "ground_state": {"method": "r²SCAN", "program": "dft", "energy_above_hull_meV_per_atom": 32, "magnetic_order": "none"}, "notes_on_the_results": {"notes": ["The plasma frequency is 6.95 eV along a, 6.85 along b and 6.72 along c, with a root mean square of 6.84. On their own k-mesh, these sums have 0.28 states per eV and atom at the Fermi level.", "The resistivity times λ is 11.0 × 10⁻¹⁶ Ω m² along a, 11.6 along b and 12.4 along c, with a harmonic mean of 11.7."]}, "run_times": {"this_property": ["r²SCAN single point with band energies, 28 runs (12 atoms, 288 k-points): from 7 s (bands at 76 k-points) to 1.8 min (bands at 639 k-points) on 16 vCPUs, summing to 19 min.", "BoltzTraP2, band interpolation and Boltzmann transport, 4 runs (12 atoms, 7 bands): from 12 s (76 irreducible k-points) to 19 s (1,151 irreducible k-points) on 4 vCPUs (AMD EPYC), summing to 60 s.", "BoltzTraP2, band interpolation and Boltzmann transport, 2 runs (12 atoms, 7 bands): 41 s (3,194 irreducible k-points) and 4.5 min (8,685 irreducible k-points) on 32 vCPUs (AMD EPYC).", "Together these used 8.0 vCPU-hours."]}}